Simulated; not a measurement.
{"material": "amorphous SiO₂/largely crystalline HfO₂ with an oxide layer of 75% Tc and 25% B", "family": "dipole layers between amorphous silica and largely crystalline hafnia", "design": {"dopant": "B", "codopant": "Tc", "share": 75}, "added_cations_1e14_per_cm2": {"B": 1.81, "Tc": 5.44}, "method": "Learned potentials made this structure. NEP89 quenched the two films, and PET-MAD relaxed them, and then, with every mass set to 25 u, melted the middle of the stack at 5000 K, held it at 3200 K for 4.5 ps, cooled it to 1400 K in 9 ps and then to 100 K, and relaxed it. r²SCAN at 500 eV (PAW, Γ point, dipole correction) then relaxed it for up to 12 steps, towards 0.12 eV/Å. Atoms tagged 0 stayed where the potentials put them, and those tagged 2 moved as one body. The undoped stacks' and crystalline oxides' values were calculated beforehand in the DFT code, with the same PAW files. A threshold shift is the vacuum step of a blank, which is the same stack with a layer of HfO₂, less this stack's. In trials with Tc alone, no chain of bonds joined the silica to the hafnia in 8 of 11 cells. The shift of such a cell is that of two separate faces with the oxide between them, and not of a bonded gate stack.", "check_against_measurements": "This method missed its check: for six elements, differences between mean shifts were 0.32 V off, where 0.25 was allowed and predicting no change gives 0.44. That supports a large change's direction, and not its size. The other quantities are unchecked. No measured shift was compared for B. No measured shift was compared for Tc.", "limits": "There is no silicon channel, gate metal or fixed charge, and the layer was put at the interface by hand. The potentials have no explicit long-range electrostatics. PET-MAD's energies favour large dipoles more than r²SCAN's do, so it probably exaggerates differences between layers. The slab's free faces can set its gap. The melt's height is fixed by an assumed volume for each oxide, which the added thickness mostly repeats.", "note": "This is one small glass. Its step scatters from glass to glass by 0.6 to 1.2 V, depending on the layer, so only the mean of many is a prediction. A state's shares are as the DFT code divides it among the atoms, and another division would give other shares.", "zero_of_the_shifts": "The blank only adds HfO₂ to HfO₂, which should shift nothing, yet its vacuum step lies 0.26 ± 0.05 V from that of the stack with no layer, for an unknown cause. So the zero of these shifts is unsure by about that much, and those from the blank were mostly more negative than the measured ones.", "r2SCAN": {"vacuum_step_hafnia_less_silica_eV": -0.551, "slab_gap_eV": 0.487, "highest_filled_state_shares": {"Si": 0.0, "O": 0.94, "Hf": 0.05, "Tc": 0.01, "B": 0.0}, "lowest_empty_state_shares": {"Si": 0.02, "O": 0.49, "Hf": 0.0, "Tc": 0.5, "B": 0.0}, "threshold_shift_V": -1.851, "largest_force_left_eV_per_angstrom": 1.137, "dopants": {"B": {"effective_coordination_number": 2.97, "oxygen_bond_angstrom": 1.38, "share_of_its_oxygens_on_Si": 0.33, "share_of_its_oxygens_on_Hf": 0.5}, "Tc": {"effective_coordination_number": 3.84, "oxygen_bond_angstrom": 1.711, "share_of_its_oxygens_on_Si": 0.08, "share_of_its_oxygens_on_Hf": 0.21}}, "Si_O_Si_bridges": 46, "oxygens_on_one_Si": 4, "O_O_bonds": 0}, "structure_from_the_learned_potentials": {"cell_angstrom": [10.5, 10.5, 31.0], "elements": "Si O O O O O Si Si Si O O Si O O O O Si O Si O O Si Si O O O Si O O Si O O Si Si O Si O Si O O Si Si Si O O O O O Si O O O O O O O O O Si O O O Si O Si O Si O O O Si O Hf Hf Hf O O O O O O O O O O O O Hf Hf Hf O O Hf Hf Hf O Hf Hf O Hf Hf O O O O O Hf O O O Hf Hf O Hf O O O Hf O Hf O O O O O O O O Hf O O O O O O Hf Hf Hf O Hf O O O O Tc O O O O O Tc O B O O O O O Tc O O O B Tc O O O O Tc O Tc O O O O O", "tags": "11100010111010010101100000010100011110001100100101010010101101101001010122221122211221111112112221212121112211112111221221111222221221212221112211111111111111111111111111111111", "positions_angstrom": [[9.41, 5.855, 11.059], [9.027, 5.318, 9.61], [4.67, 8.992, 11.651], [1.648, 9.165, 5.396], [3.771, 7.743, 5.018], [7.476, 1.032, 5.659], [2.507, 2.247, 11.87], [8.667, 5.42, 8.072], [6.8, 5.572, 12.457], [1.794, 0.841, 12.184], [3.612, 2.227, 10.679], [5.131, 8.196, 5.805], [10.154, 9.748, 12.23], [7.151, 5.95, 7.952], [3.136, 3.356, 6.962], [6.318, 6.916, 11.666], [9.757, 3.975, 6.05], [8.272, 5.09, 11.958], [4.71, 3.02, 6.934], [4.096, 0.2, 9.106], [1.802, 4.412, 9.09], [0.182, 9.459, 6.012], [2.316, 7.725, 5.715], [6.136, 0.165, 7.682], [9.752, 8.157, 5.675], [8.655, 4.036, 7.239], [6.038, 0.501, 6.122], [1.947, 9.181, 10.864], [9.465, 2.635, 5.245], [1.671, 4.58, 10.694], [4.958, 1.707, 5.996], [1.26, 6.576, 5.295], [10.224, 6.617, 5.86], [3.263, 8.297, 11.138], [3.337, 3.044, 13.035], [4.674, 1.687, 9.63], [8.824, 8.255, 13.928], [5.891, 5.716, 6.964], [1.317, 1.88, 8.263], [0.708, 3.971, 6.767], [5.691, 10.213, 9.127], [3.968, 4.494, 12.608], [0.189, 0.71, 8.422], [9.818, 6.382, 7.431], [7.437, 9.264, 12.007], [0.458, 9.828, 7.588], [9.933, 0.17, 5.296], [6.074, 0.982, 10.149], [9.016, 1.282, 6.013], [1.271, 3.156, 11.351], [6.062, 6.858, 5.79], [0.13, 0.4, 10.003], [9.345, 1.273, 7.633], [4.539, 5.926, 7.855], [3.584, 7.554, 9.723], [2.402, 7.455, 7.325], [9.226, 7.44, 11.376], [9.585, 5.311, 5.122], [0.879, 10.303, 11.317], [3.148, 4.959, 11.269], [4.741, 8.423, 7.376], [2.867, 7.355, 12.394], [8.931, 8.716, 12.336], [5.104, 2.772, 8.478], [6.188, 8.497, 11.292], [5.697, 9.625, 5.299], [1.774, 3.389, 7.832], [0.502, 5.588, 11.195], [5.662, 4.224, 6.364], [5.588, 4.51, 12.343], [3.788, 7.325, 8.132], [6.287, 8.82, 9.691], [4.35, 4.572, 25.542], [7.85, 9.824, 25.56], [6.099, 1.907, 24.445], [7.85, 0.792, 24.168], [2.297, 3.007, 20.18], [9.8, 5.395, 18.599], [6.101, 8.53, 25.929], [4.351, 3.318, 23.957], [7.853, 8.573, 23.975], [8.145, 10.415, 21.202], [4.493, 1.57, 20.455], [6.097, 5.719, 25.974], [6.096, 0.473, 25.981], [0.676, 5.442, 21.482], [6.965, 5.151, 18.755], [6.452, 0.775, 20.52], [6.381, 5.925, 20.416], [9.756, 6.51, 20.204], [5.064, 4.544, 16.397], [4.35, 0.791, 24.16], [4.395, 8.197, 21.716], [1.227, 2.823, 18.439], [4.349, 9.826, 25.557], [0.849, 0.792, 24.161], [0.849, 4.573, 25.547], [8.467, 3.881, 18.79], [4.352, 8.571, 23.973], [7.784, 3.321, 21.894], [7.848, 4.571, 25.545], [4.092, 6.604, 17.591], [2.599, 0.476, 25.978], [2.388, 7.102, 22.221], [8.435, 4.944, 20.936], [9.754, 2.438, 17.565], [2.601, 7.161, 24.454], [9.596, 3.28, 25.92], [9.604, 2.499, 22.36], [10.348, 3.161, 19.883], [4.281, 3.278, 21.637], [0.871, 3.309, 21.698], [9.602, 8.532, 25.93], [7.745, 8.649, 21.852], [4.503, 4.536, 19.744], [2.764, 4.715, 22.106], [7.85, 6.047, 24.162], [9.599, 1.91, 24.449], [7.528, 2.494, 20.05], [9.601, 7.163, 24.455], [2.601, 5.72, 25.975], [5.98, 2.64, 14.681], [0.772, 0.31, 21.286], [9.603, 7.734, 22.291], [5.761, 9.591, 21.465], [2.601, 3.28, 25.913], [0.845, 3.319, 23.963], [9.601, 0.475, 25.982], [2.6, 1.909, 24.443], [7.849, 3.32, 23.96], [7.877, 7.426, 20.237], [9.599, 5.72, 25.975], [0.851, 6.044, 24.161], [2.583, 2.052, 22.338], [0.85, 8.57, 23.973], [0.894, 8.921, 21.721], [0.85, 9.826, 25.556], [6.1, 7.162, 24.453], [6.098, 3.278, 25.914], [2.537, 0.838, 20.457], [0.391, 8.111, 20.055], [6.153, 2.013, 22.314], [4.351, 6.045, 24.156], [2.6, 8.532, 25.927], [10.047, 2.49, 15.781], [7.229, 0.414, 15.988], [7.15, 5.951, 14.039], [8.831, 6.665, 16.303], [3.521, 9.512, 16.932], [8.854, 9.35, 17.546], [8.795, 6.573, 14.653], [4.807, 1.934, 17.122], [3.374, 6.905, 13.58], [9.797, 1.063, 14.95], [2.907, 9.438, 21.162], [2.541, 4.304, 17.733], [1.23, 2.806, 15.914], [1.844, 1.012, 18.61], [3.44, 5.502, 18.664], [2.214, 6.275, 19.516], [7.419, 3.148, 17.11], [1.383, 7.827, 16.473], [1.973, 5.793, 21.883], [2.561, 8.796, 15.761], [4.727, 7.067, 20.168], [1.803, 9.989, 14.848], [5.974, 4.473, 21.794], [3.705, 5.601, 13.766], [7.247, 9.747, 17.215], [6.457, 10.418, 18.685], [5.815, 3.033, 16.317], [6.459, 8.358, 16.659], [3.6, 7.76, 14.63], [10.22, 5.942, 14.041], [9.241, 3.762, 15.011], [6.187, 7.232, 22.356]]}, "structure_after_r2SCAN": {"cell_angstrom": [10.5, 10.5, 31.0], "elements": "Si O O O O O Si Si Si O O Si O O O O Si O Si O O Si Si O O O Si O O Si O O Si Si O Si O Si O O Si Si Si O O O O O Si O O O O O O O O O Si O O O Si O Si O Si O O O Si O Hf Hf Hf O O O O O O O O O O O O Hf Hf Hf O O Hf Hf Hf O Hf Hf O Hf Hf O O O O O Hf O O O Hf Hf O Hf O O O Hf O Hf O O O O O O O O Hf O O O O O O Hf Hf Hf O Hf O O O O Tc O O O O O Tc O B O O O O O Tc O O O B Tc O O O O Tc O Tc O O O O O", "tags": "11100010111010010101100000010100011110001100100101010010101101101001010122221122211221111112112221212121112211112111221221111222221221212221112211111111111111111111111111111111", "positions_angstrom": [[9.315, 5.77, 11.103], [8.992, 5.305, 9.616], [4.664, 8.985, 11.647], [1.648, 9.165, 5.396], [3.771, 7.743, 5.018], [7.476, 1.032, 5.659], [2.473, 2.202, 11.865], [8.667, 5.42, 8.072], [6.67, 5.562, 12.431], [1.798, 0.775, 12.186], [3.668, 2.228, 10.75], [5.131, 8.196, 5.805], [10.175, 9.648, 12.19], [7.151, 5.95, 7.952], [3.136, 3.356, 6.962], [6.242, 6.872, 11.571], [9.757, 3.975, 6.05], [8.129, 5.028, 11.968], [4.71, 3.02, 6.934], [4.153, 0.216, 9.172], [1.756, 4.427, 9.083], [0.182, 9.459, 6.012], [2.316, 7.725, 5.715], [6.136, 0.165, 7.682], [9.752, 8.157, 5.675], [8.655, 4.036, 7.239], [6.038, 0.501, 6.122], [1.957, 9.197, 10.766], [9.465, 2.635, 5.245], [1.587, 4.514, 10.693], [4.958, 1.707, 5.996], [1.26, 6.576, 5.295], [10.224, 6.617, 5.86], [3.262, 8.315, 11.102], [3.151, 3.08, 13.057], [4.715, 1.712, 9.676], [8.951, 8.135, 13.988], [5.891, 5.716, 6.964], [1.317, 1.88, 8.263], [0.708, 3.971, 6.767], [5.755, 10.262, 9.161], [3.81, 4.521, 12.673], [0.189, 0.71, 8.422], [9.818, 6.382, 7.431], [7.427, 9.16, 12.106], [0.458, 9.828, 7.588], [9.933, 0.17, 5.296], [6.151, 1.048, 10.14], [9.016, 1.282, 6.013], [1.244, 3.03, 11.224], [6.062, 6.858, 5.79], [0.104, 0.398, 10.0], [9.345, 1.273, 7.633], [4.539, 5.926, 7.855], [3.614, 7.548, 9.715], [2.402, 7.455, 7.325], [9.181, 7.35, 11.446], [9.585, 5.311, 5.122], [0.877, 10.269, 11.287], [3.027, 4.955, 11.3], [4.741, 8.423, 7.376], [2.795, 7.387, 12.327], [8.938, 8.649, 12.387], [5.104, 2.772, 8.478], [6.177, 8.481, 11.31], [5.697, 9.625, 5.299], [1.774, 3.389, 7.832], [0.385, 5.433, 11.294], [5.662, 4.224, 6.364], [5.434, 4.534, 12.431], [3.788, 7.325, 8.132], [6.347, 8.871, 9.728], [3.027, 3.517, 24.992], [6.527, 8.769, 25.01], [4.776, 0.852, 23.895], [6.527, -0.263, 23.617], [0.992, 1.96, 19.658], [8.436, 4.402, 18.066], [4.778, 7.475, 25.379], [3.028, 2.264, 23.407], [6.53, 7.518, 23.424], [6.815, 9.354, 20.675], [3.171, 0.511, 19.926], [4.774, 4.664, 25.424], [4.773, -0.582, 25.431], [-0.631, 4.343, 20.931], [5.664, 3.994, 18.195], [5.144, -0.261, 19.998], [5.089, 4.847, 19.834], [8.436, 5.462, 19.706], [4.254, 3.432, 15.661], [3.027, -0.264, 23.61], [3.082, 7.091, 21.135], [-0.05, 1.758, 17.955], [3.026, 8.771, 25.007], [-0.474, -0.262, 23.61], [-0.474, 3.518, 24.997], [7.203, 2.8, 18.203], [3.029, 7.516, 23.423], [6.47, 2.277, 21.34], [6.525, 3.516, 24.995], [2.86, 5.38, 16.966], [1.277, -0.579, 25.428], [1.056, 6.02, 21.659], [7.122, 3.911, 20.429], [8.92, 1.983, 16.56], [1.278, 6.106, 23.904], [8.273, 2.225, 25.37], [8.281, 1.43, 21.805], [9.005, 2.07, 19.286], [2.962, 2.215, 21.111], [-0.449, 2.216, 21.172], [8.28, 7.477, 25.38], [6.407, 7.582, 21.3], [3.196, 3.402, 19.168], [1.459, 3.644, 21.573], [6.527, 4.992, 23.612], [8.276, 0.855, 23.899], [6.242, 1.435, 19.511], [8.278, 6.108, 23.905], [1.278, 4.665, 25.425], [5.225, 1.599, 13.904], [-0.536, -0.748, 20.747], [8.274, 6.66, 21.729], [4.427, 8.485, 20.807], [1.278, 2.225, 25.362], [-0.478, 2.264, 23.413], [8.278, -0.58, 25.432], [1.277, 0.854, 23.893], [6.526, 2.265, 23.41], [6.55, 6.374, 19.676], [8.276, 4.665, 25.425], [-0.472, 4.989, 23.611], [1.262, 0.979, 21.79], [-0.473, 7.515, 23.423], [-0.425, 7.86, 21.18], [-0.473, 8.772, 25.006], [4.777, 6.107, 23.903], [4.776, 2.223, 25.364], [1.234, -0.259, 19.937], [-0.896, 7.037, 19.513], [4.84, 0.947, 21.762], [3.028, 4.99, 23.606], [1.277, 7.477, 25.377], [8.819, 2.037, 14.743], [5.786, -0.719, 15.251], [6.969, 6.097, 14.013], [8.362, 6.524, 16.417], [2.388, 8.687, 17.363], [7.753, 9.032, 17.0], [8.546, 6.529, 14.792], [3.661, 0.82, 16.029], [3.013, 6.905, 13.593], [8.278, 0.55, 14.129], [1.588, 8.353, 20.622], [1.326, 3.093, 17.086], [-0.126, 2.355, 14.116], [0.491, -0.065, 18.096], [2.157, 4.332, 18.057], [0.895, 5.101, 18.852], [6.318, 1.817, 16.566], [0.29, 7.3, 16.158], [0.65, 4.706, 21.358], [1.536, 8.424, 15.93], [3.397, 5.945, 19.599], [0.876, 9.879, 15.352], [4.652, 3.412, 21.224], [3.512, 5.658, 13.795], [6.099, 8.928, 16.682], [5.166, 9.578, 18.06], [4.864, 1.868, 15.514], [5.69, 7.325, 16.378], [2.682, 7.707, 14.7], [9.715, 5.435, 14.357], [7.767, 3.282, 14.273], [4.864, 6.164, 21.797]]}, "run_times": ["melt and quench of 2 cells with the learned potential PET-MAD, 64 runs (176 atoms): 3,810 to 7,221 s each on 4 vCPUs (AMD EPYC).", "r²SCAN relaxation, 127 runs (176 atoms): 197 to 989 s each on 16 vCPUs (AMD EPYC, Intel Xeon).", "HSE06 single point, 3 runs (176 atoms): 1,290 to 1,454 s each on 16 vCPUs (AMD EPYC, Intel Xeon)."]}